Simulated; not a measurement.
{"formula": "TiTaO4", "space_group": "I4_1md", "property": "thermal expansion", "method": {"name": "the quasi-harmonic approximation to first order (Grüneisen's relation), by finite displacements in r²SCAN+U", "program": "The DFT code for the forces and stresses, with our own scripts for the phonons and their sums", "known_error": "In our test of r²SCAN on 31 insulators without moments, mostly simple and all bonded in three dimensions, the mean coefficient near 300 K was typically 9% from the measured one, and nine in ten were within 20%, while the seven whose axes were compared, all uniaxial, were typically 1 × 10⁻⁶/K off along an axis and 4 at worst, which a crystal that expands more may exceed."}, "notes": ["The phonons are frozen waves at 2 special wavevectors, in supercells of up to 48 atoms, with the crystal pulled and pushed by up to 0.8%.", "The modes and the stiffness are kept as at 0 K, so above 300 K a real crystal's coefficient usually rises further than these do.", "The full quasi-harmonic approximation, which lets the crystal soften as it swells and here, as a simplification, takes each frequency as a straight line in the strain, tends to overshoot in insulators.", "The listed modes are at the volume of 0 K, and their Grüneisen parameters are for pressure from all sides. A single mode's is less sure than a group's, above all at a low frequency.", "Left out are defects, melting and other changes of phase, and any anharmonicity beyond the modes' shift with strain.", "The spins are held in their order of 0 K at every temperature, so the change of volume as that order is lost, as in Invar, is left out too, as is their heat capacity.", "Heat's excitation of an ion's low-lying d or f levels isn't calculated, so where such levels are unequally filled the axes can be far off.", "A mean coefficient is over the directions, and at one temperature unless a range is named. The bulk moduli are Reuss's bound. Those at 0 and 300 K are the static lattice's at those temperatures' volumes, so they have only the softening that comes from swelling. The modes are grouped by frequency, and their Grüneisen parameters are weighted by heat capacity. Those, the thermal pressures and any compliances are at the volume of 0 K with zero-point motion, and the mean coefficient is the thermal pressure over three times the modulus there.", "Wavevectors q are in the reciprocal axes of the conventional cell.", "The values leave out spin–orbit coupling.", "The remaining notes are on the crystal's structure and ground state.", "r²SCAN+U can choose the wrong magnetic order, or give one to a crystal that really has none.", "A U can give moments to a compound with one d electron that really has none, as it does the metal SrVO₃, and VO₂, whose ions really pair."], "caution": "Some of these results are doubtful; see the notes after them.", "values": {"mean_linear_expansion_at_300_K_1e-6_per_K": 3.4, "expansion_by_axis_at_300_K_1e-6_per_K": {"a": 2.1, "b": 2.1, "c": 5.9}, "thermal_pressure_by_axis_at_300_K_MPa_per_K": {"a": 2.0, "b": 2.0, "c": 2.7}, "compliances_at_0_K_per_TPa": {"S11 + S12": 2.64, "S13": -1.15, "S33": 3.84}, "mean_linear_expansion_by_temperature_1e-6_per_K": {"100 K": null, "200 K": 2.2, "300 K": 3.4, "400 K": 4.0, "500 K": 4.3, "700 K": 4.7, "1000 K": 4.9, "1300 K": 4.9}, "mean_linear_expansion_from_300_to_1000_K_1e-6_per_K": 4.5, "fully_quasi_harmonic_expansion_at_300_K_1e-6_per_K": 3.4, "mean_gruneisen_parameter_at_300_K": 0.81, "mean_frequency_by_third_of_the_modes_cm-1": {"lowest": 162, "middle": 348, "highest": 593}, "gruneisen_parameter_by_third_of_the_modes": {"lowest": 0.2, "middle": 1.0, "highest": 1.6}, "part_of_mean_expansion_by_third_of_the_modes_1e-6_per_K": {"lowest": 0.3, "middle": 1.5, "highest": 1.6}, "thermal_pressure_at_300_K_MPa_per_K": 2.2, "zero_point_swelling_percent_of_volume": 0.51, "volume_at_300_K_Å3_per_atom": 11.5, "density_at_300_K_g_per_cm3": 7.05, "static_bulk_modulus_GPa": 225, "bulk_modulus_at_0_K_GPa": 221, "bulk_modulus_at_300_K_GPa": 220, "heat_capacity_at_constant_pressure_at_300_K_J_per_K_mol_atoms": 19.0, "specific_heat_at_300_K_J_per_g_K": 0.389, "calculated_wavevectors": [{"at": "q = (1/2, 1/4, 1/4)", "percent_of_zone": 50.0, "modes_as_cm-1_and_gruneisen_parameter": [[72, 2.2], [83, 0.8], [110, 0.1], [134, 0.0], [144, 0.5], [157, 0.3], [184, -0.34], [196, -0.26], [209, 0.62], [231, -0.66], [242, 0.99], [252, -0.56], [258, -0.74], [280, 0.89], [295, 0.08], [304, 0.64], [315, 0.99], [334, 1.36], [346, 1.19], [376, 0.65], [393, 1.76], [408, 2.07], [420, 1.58], [439, 1.39], [452, 1.95], [460, 1.61], [493, 1.73], [500, 1.84], [529, 1.58], [549, 2.02], [569, 1.86], [584, 1.73], [687, 1.4], [710, 1.28], [789, 1.06], [814, 1.15]]}, {"at": "q = (1/4, 0, 1/4)", "percent_of_zone": 50.0, "modes_as_cm-1_and_gruneisen_parameter": [[46, 1.2], [69, 0.7], [106, 0.3], [114, -0.2], [129, 0.6], [150, 0.0], [163, -3.5], [188, 0.89], [194, 0.7], [217, 0.05], [237, 0.06], [258, -0.6], [275, 0.26], [282, 0.12], [284, 1.23], [287, -0.08], [304, 0.9], [324, 1.38], [333, 1.38], [401, 0.39], [404, 2.17], [424, 1.82], [424, 2.49], [441, 2.02], [457, 1.66], [465, 1.31], [472, 1.52], [479, 2.2], [505, 1.26], [557, 1.75], [592, 1.57], [596, 1.97], [670, 1.61], [707, 1.35], [761, 0.7], [828, 1.16]]}]}, "structure": {"cell": {"a": 6.654, "c": 6.193}, "sites": [["Ti", "4a", 0, 0, 0], ["Ta", "4a", 0, 0, 0.4888], ["O", "8b", 0, 0.198, 0.7374], ["O", "8b", 0, 0.2017, 0.2633]], "relaxed_in": "r²SCAN+U (U = 1.4 eV on Ti)", "starting_structure": "a calculated one from the Materials Project"}, "ground_state": {"method": "r²SCAN+U", "program": "dft", "energy_above_hull_meV_per_atom": 0, "magnetic_order": "antiferromagnetic"}, "notes_on_the_results": {"notes": ["As a check, a set that samples the zone more coarsely (2 special wavevectors, in supercells of up to 72 atoms) gives a mean coefficient of 3.8 × 10⁻⁶/K and a mean Grüneisen parameter of 0.91, both at 300 K. Along an axis the two sets' coefficients differ by up to 0.5 × 10⁻⁶/K. Both sets were chosen by the learned potential PET-OMat, which gives 4.2 × 10⁻⁶/K for the mean coefficient at 300 K, on a structure that the potential relaxed and DFT didn't.", "At 100 K these wavevectors give a mean coefficient of 0.7 × 10⁻⁶/K, which may be far off and isn't counted as a result, since they stand poorly for the lowest modes.", "In the coarser set of wavevectors, the Grüneisen parameters of the groups of modes differ by up to 0.20, and their mean frequencies by up to 5%.", "Modes with a negative Grüneisen parameter cancel 13% of what the rest adds to the mean coefficient. In the coarser set that share is 9%.", "In DFT the crystal has no imaginary mode at the wavevectors that were calculated for these numbers, near the volume that zero-point motion gives it. It is stable throughout the zone in the learned potential PET-OMat, on a structure that the potential relaxed and DFT didn't.", "A separate calculation of its harmonic spectrum, by frozen waves, found no imaginary mode at its own wavevectors."]}, "run_times": {"this_property": ["The learned potential PET-OMat, relaxation, and quasi-harmonic phonons in supercells (12-atom unit cell): 2.0 min on 4 vCPUs (AMD EPYC).", "r²SCAN+U single point, 30 runs (24 atoms, 96 k-points, spin-polarised): 36 s to 3.9 min each on 4 vCPUs, summing to 36 min.", "r²SCAN+U single point, 432 runs (spin-polarised): from 9 s (24 atoms, 96 k-points) to 6.2 min (72 atoms, 30 k-points) on 16 vCPUs, summing to 15 h.", "Together these used 246 vCPU-hours."]}}